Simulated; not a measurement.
{"step": "Si2H6* → SiH3SiH2* + H*", "covered_by": "Br*, 8 in the cell, or 6.5 a nm²", "face": "tetragonal MoSi₂(112)", "about": "Part of a network of reactions for the thermal atomic layer deposition of MoSi2 on itself. The slab was cut from the crystal at rev-vdW-DF2's lattice (a = 3.215, c = 7.867 Å), and is 8.3 Å thick, with its lowest 57% of atoms held and Si outermost. In rev-vdW-DF2 it had the lowest surface energy of 19 endings of 9 low-index faces that aren't polar, each in its smallest cell, at chemical potentials midway between those of the film's equilibria with its two neighbouring solids. In rev-vdW-DF2's tests of this slab with Cl, CO and an adatom, a finer k-mesh than the energies' moved an energy of adsorption by up to 0.02 eV (1.8%), a wider cell (where the site was the same) by 0.03 eV (2.3%), and more held layers by 0.09 eV (7.4%), where the percentages are of those energies' mean size. Its outer atoms shift off their symmetric places, in patterns that lie within 0.02 eV a cell of one another. The film is taken to be this form of the crystal, though it may grow in another, or be amorphous.", "method": "Plane-wave PAW DFT in our DFT code. rev-vdW-DF2 made the structures and vibrations, from starts that learned potentials proposed, and r²SCAN+rVV10, optB88-vdW and RPBE are single points on those structures. optB88-vdW is close kin to rev-vdW-DF2, so their agreement shows little. RPBE has no dispersion, so it binds large fragments too weakly, to the slab and to each other. A star marks what is adsorbed. Energies are electronic, with no zero-point energy unless they say so. PET-MAD ran with D3 dispersion. The slab is Mo24Si60, with its lowest 48 atoms held, in a cell of 1.24 nm² by 27.5 Å, with a dipole correction. Its k-mesh is 2×2 shifted for structures and 3×3 for energies, which are extrapolated from a Gaussian smearing of 0.2 eV. Each energy had a search for lower electronic states. rev-vdW-DF2's also tested for a magnet, and the other methods have spin only where it found one. In a bond or a structure the slab's atoms are marked (s) and the layer's (l), and z is from the slab's highest atom under the layer alone. Atoms count as bonded within 1.22 times the sum of their covalent radii plus 0.1 Å, and hollows of different stacking aren't told apart. Wavenumbers are with the slab held still, so by the reduced mass the stretch of a bond to one of its atoms is too low, by up to about half where that atom is much the lighter. The layer is held still too, so the stretch of a heavy atom's bond to one of its light atoms can be several times too low. The layer's copies are spectators, and whatever the equation names is added to them. Every structure has that same count, which stay whole on the slab but are arranged anew, and its energy is taken against the layer alone, as its own search arranged it, which needn't be the lowest way. What is added can squeeze the spectators into the rest of a small cell, which can cost more than on a wide face at this coverage. Only a metal atom that is added, bare or in a complex, may bond to spectators, and not if one of its ligands is their like. Any other bond to one counts as another species, and so as another step. Whether such a layer would form, or last at a process's temperature, isn't tested here. Each reactant and product is at its lowest found, in a cell of its own with the whole layer. But Si2H6* was sought by landing the free molecule, so a lower form may lie behind a barrier. A path may pass through such a form, and the values still count from the given one.", "the_layer_alone_in_rev-vdW-DF2": {"copies_by_their_bonds": {"Br to 1 Si": 6, "Br to 1 Mo and 1 Si": 2}, "it_rebuilds_the_face": "It moves atoms of the slab by up to about 0.9 Å."}, "search": "The learned potential PET-MAD began 18 scans and 40 guesses with the bonds half made, tried tops in 160 further arrangements of the spectators, and refined the lowest. DFT tried 2 of its lowest paths, and a lower one may exist. Moves between sites, of the spectators too, are taken to be faster than the step.", "known_errors": ["Against 15 barriers of small molecules on Ru, Rh, Ir and NiAl, derived from measurements (three are those of functionals that match molecular beams, one of them RPBE), the mean absolute error was 0.41 eV (46% of the mean size) in rev-vdW-DF2, 0.50 (55%) in r²SCAN+rVV10, 0.35 (39%) in optB88-vdW and 0.16 (18%) in RPBE. On average rev-vdW-DF2 put the 7 from the gas 0.56 eV (77%) too low, the 5 splittings on the surface 0.29 eV (31%) too low and the 3 recombinations 0.28 eV (22%) too high. In rev-vdW-DF2, 29 differences between them of over 0.2 eV (0.87 on average) were 58% off, and 86% had the right sign. So rev-vdW-DF2 missed our pass mark (0.2 eV and 25%, with differences under 50% off and 85% right in sign). RPBE met it. Trends between faces are barely tested. No measured case had a halogen, a precursor or a large ligand, or was on Mo or a silicide.", "That check is of clean faces. Among spectators only two values were checked, water's binding among O on Ru and CO's barrier to burning among O on Rh (with 0.44 of a layer, against the measured 0.5), and the mean absolute error was 0.18 eV (20% of the mean size) in rev-vdW-DF2, 0.33 (37%) in r²SCAN+rVV10, 0.18 (21%) in optB88-vdW and 0.27 (30%) in RPBE. These are too few for a pass.", "A lower arrangement may exist. A fragment that is no step's reactant has seldom had such a start.", "Of 161 random states and tops on covered faces, a search twice as long from another seed found one lower by over 0.1 eV for 29 (18%), by 1.12 eV at most, and only a higher one for 25. It found one for 1 of the 2 that had none.", "In 14 random cases with no spin in the narrower cells, VASP's r²SCAN+rVV10 gave the saddles' heights over their two ends within 0.008 eV of this program's on average (1.0% of their mean size), and 0.04 eV at worst."], "outcome": "The top is a saddle that was converged on DFT's forces, with a negative curvature along its mode. DFT relaxations from its two sides gave the structures before and after it. Those could stop at 0.05 eV/Å, so either may be a shelf and no true minimum.", "top_above_the_reactants_eV": {"covered": {"rev-vdW-DF2": 0.91, "r²SCAN+rVV10": 0.85, "optB88-vdW": 1.01, "RPBE": 1.79, "range": "0.94 eV, 82% of their mean size (0.16 eV without RPBE)"}, "clean": {"rev-vdW-DF2": 0.42, "r²SCAN+rVV10": 0.43, "optB88-vdW": 0.5, "RPBE": 0.47}}, "top_above_the_free_molecule_eV": {"covered": {"rev-vdW-DF2": 0.56, "r²SCAN+rVV10": 0.49, "optB88-vdW": 0.53, "RPBE": 2.12, "range": "1.63 eV, 176% of their mean size (0.07 eV without RPBE)", "signs": "agree"}, "clean": {"rev-vdW-DF2": 0.03, "r²SCAN+rVV10": 0.05, "optB88-vdW": 0.03, "RPBE": 0.68}}, "top_above_the_products_eV": {"covered": {"rev-vdW-DF2": 0.96, "r²SCAN+rVV10": 0.99, "optB88-vdW": 0.97, "RPBE": 1.18, "range": "0.22 eV, 21% of their mean size (0.03 eV without RPBE)"}, "clean": {"rev-vdW-DF2": 1.57, "r²SCAN+rVV10": 1.76, "optB88-vdW": 1.64, "RPBE": 1.64}}, "reaction_energy_eV": {"covered": {"rev-vdW-DF2": -0.05, "r²SCAN+rVV10": -0.14, "optB88-vdW": 0.04, "RPBE": 0.62, "range": "0.76 eV, 358% of their mean size (0.18 eV without RPBE)", "signs": "differ"}, "clean": {"rev-vdW-DF2": -1.16, "r²SCAN+rVV10": -1.33, "optB88-vdW": -1.14, "RPBE": -1.17}}, "rise_of_the_top_from_the_clean_face_eV": {"rev-vdW-DF2": 0.53, "r²SCAN+rVV10": 0.44, "optB88-vdW": 0.5, "RPBE": 1.44, "range": "1.00 eV, 137% of their mean size (0.09 eV without RPBE)", "signs": "agree"}, "rates": {"about": "By transition-state theory, at kT/h over the highest in free energy of the top and the two sides, with no tunnelling, diffusion or count of equivalent paths. Where two fragments meet, a constant is per site, and is to be multiplied by both coverages. The adsorbate's atoms vibrate harmonically on a rigid slab, with imaginary modes and those under 50 cm⁻¹ raised to that, which understates the entropy of what is loosely bound. They leave out the layer's own vibrations and the entropy of its arrangements.", "°C": [200, 300, 400], "forward": {"rev-vdW-DF2_zero_point_change_to_the_top_eV": -0.03, "rev-vdW-DF2_prefactor_over_the_top_at_300_°C_per_s": "1.8e+11", "log10_rate_constant_per_s": {"rev-vdW-DF2": [2.0, 3.6, 4.7], "r²SCAN+rVV10": [2.5, 4.1, 5.1], "optB88-vdW": [0.9, 2.7, 4.0], "RPBE": [-7.5, -4.2, -1.9], "range": [10.0, 8.3, 7.0], "range_without_RPBE": [1.6, 1.4, 1.1]}}, "backward": {"rev-vdW-DF2_zero_point_change_to_the_top_eV": 0.0, "rev-vdW-DF2_prefactor_over_the_top_at_300_°C_per_s": "2.1e+12", "log10_rate_constant_per_s": {"rev-vdW-DF2": [2.0, 3.8, 5.1], "r²SCAN+rVV10": [1.7, 3.6, 4.9], "optB88-vdW": [2.0, 3.8, 5.1], "RPBE": [-0.2, 2.0, 3.5], "range": [2.2, 1.8, 1.6], "range_without_RPBE": [0.3, 0.2, 0.2]}}, "from_the_gas": {"about": "Of an ideal gas that is trapped at every collision, and then either leaves or takes this step, on 15 sites a nm². It assumes a free way to where the path begins, which may be a ready hole in the layer, so the real chance may be orders of magnitude lower.", "collisions_per_site_and_s_at_10_Pa": [10000.0, 9300.0, 8600.0], "log10_chance_per_collision_if_the_way_in_is_free": {"rev-vdW-DF2": [-10.4, -9.2, -8.4], "r²SCAN+rVV10": [-9.7, -8.6, -7.9], "optB88-vdW": [-10.1, -9.0, -8.2], "RPBE": [-27.1, -23.0, -20.1], "range": [17.4, 14.4, 12.2], "range_without_RPBE": [0.7, 0.6, 0.5]}}}, "in_rev-vdW-DF2": {"apart": {"Si2H6*": "it lies clear of the slab", "H*": "H to 1 Mo", "SiH3SiH2*": "Si to 1 Si"}, "along_the_path": {"before": {"eV_against_the_top_on_the_structures_mesh": -0.09, "parting_Si1–H4_Å": 1.58, "bonded": "Si to 1 Mo; H to 1 Mo"}, "top": {"eV_against_the_top_on_the_structures_mesh": 0.0, "parting_Si1–H4_Å": 1.63, "bonded": "Si to 1 Mo and 1 Si; H to 1 Mo"}, "after": {"eV_against_the_top_on_the_structures_mesh": -0.39, "parting_Si1–H4_Å": 2.39, "bonded": "Si to 1 Mo and 1 Si; H to 1 Si; H to 1 Mo and 1 Si"}}, "at_the_top": {"bonds_to_the_slab_Å": {"Si1–Si(s)": [2.76], "Si1–Mo(s)": [3.03], "H4–Mo(s)": [1.84]}, "own_bonds_Å": {"Si1–H2": 1.55, "Si1–H3": 1.5, "Si1–H4": 1.63, "Si1–Si5": 2.35, "Si5–H6": 1.49, "Si5–H7": 1.49, "Si5–H8": 1.49}, "bader_charge_e": 0.01, "bader_charges_e": {"Si1": 1.42, "H2": -0.66, "H3": -0.58, "H4": -0.57, "Si5": 2.29, "H6": -0.63, "H7": -0.64, "H8": -0.63}, "work_function_eV": {"the_layer_alone": 5.46, "with_it": 5.06}, "wavenumbers_cm-1": "96i 63 109 116 152 211 318 360 411 506 508 629 698 821 872 900 910 1025 1665 1818 2124 2173 2195 2207", "to_the_nearest_spectators_Å": ["H2–Br(l) 2.94", "H3–Br(l) 3.00", "Si1–Br(l) 3.32"], "structure_Å": "Si1 0.00 0.00 1.69; H2 -1.08 -1.04 1.30; H3 -0.82 0.99 2.45; H4 0.19 1.08 0.48; Si5 1.65 -1.17 2.87; H6 0.95 -2.29 3.56; H7 2.61 -1.66 1.85; H8 2.30 -0.28 3.87; Mo(s) 0.61 0.55 -1.23; Si(s) -0.56 -1.62 -0.48; Br(l) -3.85 -0.86 2.28; Br(l) -2.97 2.71 1.24; Br(l) 2.43 2.21 2.16"}}, "notes": ["The two faces' tops are bound in unlike ways, so their difference includes a change of path.", "In RPBE the reactant lies above the free molecule at this structure, so barriers and rates from that state mean little there."], "notes_on_the_results": {"doubts": ["Si2H6*, with the layer, moves an atom of the slab by about 0.92 Å, so it doesn't simply lie on the face as that was cut.", "H*, with the layer, moves an atom of the slab by about 0.88 Å, so it doesn't simply lie on the face as that was cut.", "SiH3SiH2*, with the layer, moves an atom of the slab by about 1.07 Å, so it doesn't simply lie on the face as that was cut.", "The top, with the layer, moves an atom of the slab by about 0.92 Å, so it doesn't simply lie on the face as that was cut."]}, "run_times": ["a search for a fragment's layers with the learned potential PET-MAD (102 atoms): 2,178 s on 16 vCPUs (AMD EPYC).", "anneals by molecular dynamics, and relaxations with a learned potential, and not DFT (92 atoms): 84 s on one shared H100.", "relaxations with a learned potential, and not DFT (92 atoms): 2 s on one shared H100.", "rev-vdW-DF2 relaxation of a slab in our DFT code, 5 runs (92 atoms): 58 to 130 s each on 16 vCPUs (AMD EPYC, Intel Xeon).", "rev-vdW-DF2 single point on a slab in our DFT code, with a search for lower electronic states, 4 runs (92 to 100 atoms): 41 to 517 s each on 16 vCPUs (AMD EPYC, Intel Xeon).", "a search for a fragment's poses with the learned potential PET-MAD (92 atoms): 175 s on 16 vCPUs (AMD EPYC).", "a search for a step's saddles with the learned potential PET-MAD, 2 runs (92 to 100 atoms): 1,143 to 2,454 s each on 16 vCPUs (AMD EPYC).", "a search for a fragment's poses among spectators with the learned potential PET-MAD (100 atoms): 859 s on 16 vCPUs (AMD EPYC).", "rev-vdW-DF2 search for a saddle and its ends in our DFT code, with the learned potential PET-MAD choosing the steps (100 atoms): 816 s on 16 vCPUs (Intel Xeon).", "r²SCAN+rVV10 single point on a slab in our DFT code, with a search for lower electronic states, 2 runs (92 to 100 atoms): 133 to 163 s each on 16 vCPUs (AMD EPYC).", "optB88-vdW single point on a slab in our DFT code, with a search for lower electronic states, 2 runs (92 to 100 atoms): 43 to 49 s each on 16 vCPUs (AMD EPYC).", "RPBE single point on a slab in our DFT code, with a search for lower electronic states, 2 runs (92 to 100 atoms): 31 to 52 s each on 16 vCPUs (AMD EPYC, Intel Xeon).", "rev-vdW-DF2 force constants of an adsorbate by finite differences in our DFT code, 2 runs (100 atoms): 404 to 877 s each on 16 vCPUs (AMD EPYC, Intel Xeon)."]}